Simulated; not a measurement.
{"formula": "La2Cu4Ge3Si", "space_group": "P-4m2", "property": "optical response and colour of a metal", "method": {"name": "r²SCAN", "program": "dft", "known_error": "In our tests on 21 metals, its reflectance near 633 nm missed the measured one by 4 percentage points in the median, but by 19 to 28 in copper, TiN and AuAl₂, and in an earlier test by 38 in VN."}, "notes": ["The spectrum is that of independent particles, without local fields or spin–orbit coupling. The free electrons' damping isn't calculated, but taken as 0.1 eV. The transitions between bands are smeared by 0.1 eV, and their lifetimes, which would smooth peaks and dips, are left out.", "A reflectance is a flat surface's at normal incidence, and the colour is that of its mirror reflection in daylight. They and ε are means over polarisations. The film is free-standing and has that mean ε, and the sunlight is AM1.5G. The sphere is far smaller than the wavelength, and a value for a range is a mean over photon energy. The dip is the lowest clear local minimum from 390 to 750 nm, and its place is only rough.", "r²SCAN puts the filled d bands of Cu too high, so any transitions from them begin too low, in a true metal by some tenths of an eV. r²SCAN misplaces the f levels of La, so the transitions from or to them are unreliable.", "The lowest plasmon is taken as the first energy at which ε₁ rises through zero with an ε₂ under 2, or under 5 if that zero is sharp. The strongest peak of energy loss can lie far higher. Over 8 eV ε₁ often grazes zero, so the plasmon can be many eV wide, and another zero could have counted. Its energy hasn't been tested against measurement."], "structure": {"cell": {"a": 4.231, "c": 9.959}, "sites": [["La", "2g", 0, 0.5, 0.2499], ["Cu", "1a", 0, 0, 0], ["Cu", "1b", 0.5, 0.5, 0], ["Cu", "2g", 0, 0.5, 0.6223], ["Ge", "1c", 0.5, 0.5, 0.5], ["Ge", "2g", 0, 0.5, 0.8703], ["Si", "1d", 0, 0, 0.5]], "relaxed_in": "r²SCAN", "starting_structure": "a calculated one from the Alexandria database"}, "values": {"unscreened_plasma_energy_of_free_electrons_eV": 4.34, "least_unscreened_plasma_energy_over_polarisations_eV": 3.81, "polarisation_of_plasmon_and_onset": "across c", "lowest_plasmon_eV": 14.77, "interband_onset_eV": null, "reflectance_percent": {"450 nm": 51, "550 nm": 50, "633 nm": 50, "650 nm": 50}, "permittivity_at_633_nm": {"ε1": 2.4, "ε2": 19}, "dip_in_reflectance": {"wavelength_nm": 720, "reflectance_percent": 46}, "interband_ε2": {"0.5 eV": 62, "0.75 eV": 42, "1 eV": 23, "1.25 eV": 18, "1.5 eV": 14, "2 eV": 18, "3 eV": 13, "5 eV": 8.1}, "colour_CIELAB": {"L*": 76, "a*": 0, "b*": 0, "C*": 0}, "sunlight_absorbed_by_an_opaque_piece_percent": 43, "daylight_through_a_10_nm_film_percent": 25, "width_of_hyperbolic_range_eV": 0.0, "absorption_of_a_small_sphere_in_water_um2_per_um3": {"400 to 700 nm": 15, "700 to 1350 nm": 7.6}, "mean_interband_ε2_from_800_to_2500_nm": 29}, "ground_state": {"method": "r²SCAN", "program": "dft", "energy_above_hull_meV_per_atom": 45, "magnetic_order": "none"}, "notes_on_the_results": {"notes": ["The free electrons' plasma energy is 4.34 eV (4.6 across c and 3.8 along c). The plasmon is given for light polarised across c, where the crystal conducts best. That polarisation's ε₁ first rises through zero at 1.62 eV, but with an ε₂ of 14 that is too damped to count as a plasmon. The lowest zero that is sharp, or has little loss, is the plasmon at 14.77 eV.", "Up to 8 eV, the mean ε₂ of the transitions between bands has a local peak of 18 at 2.0 eV. For light polarised across c, the ε₂ of the transitions between bands is already over 1 at 0.3 eV, the lowest energy that is looked at, so no onset is given. A clear window, in which it stays under 1 just above the plasmon, is looked for only where the plasmon lies under 5 eV.", "At 633 nm, depending on the polarisation, it reflects 52% across c and 46% along c, a contrast of 7 points by the unrounded values.", "Between 0.5 and 5 eV, a small sphere of it in water absorbs with its most prominent peak at 1.60 eV, where its cross-section for each volume is 12 μm² per μm³ and ε is 0.33 + 13i for the polarisation that absorbs most. By 5 eV that cross-section has risen further, to 64. The sphere's plasmon needs ε₁ near −3.5 and a small ε₂.", "From 2.45 eV to 3.66 eV, ε₁ is negative for one polarisation and positive for another, and that is the widest of several such stretches. But to count as hyperbolic it has to be larger in size than ε₂ in both, and no such range is 0.05 eV wide. Within that stretch it comes nearest at 2.80 eV, where ε is −3.4 + 16i across c and 2.7 + 13i along c."]}, "run_times": {"this_property": ["r²SCAN single point with independent-particle optics (10 atoms, 300 k-points, 75-point k-mesh for the optics, 150 bands, k·p interpolation between the k-points): 95 s on 4 vCPUs (AMD EPYC)."]}}